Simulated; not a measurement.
{"formula": "ScTiAl6", "space_group": "P-6m2", "property": "orbital make-up of the electronic states", "method": {"name": "r²SCAN, with Löwdin's projections of the states", "program": "our DFT code", "known_error": "In our tests on 61 crystals, our DFT code and VASP agreed within 0.05 eV on a centre and 1 point on a share nine times in ten, but another choice of orbitals often changes a share by 10 to 60% of itself, and typically moves a centre by 0.1 eV, or by 0.3 for an early metal's d and 0.7 for a metal's p."}, "notes": ["Our DFT code projects the states on free atoms' orbitals, made orthogonal by Löwdin's method, and our own script averages over energy, so counts and shares are approximate.", "A shell's centre is the mean energy of the middle 80% of its filled states, over all its element's atoms, and its marks are the means around their 10% and 90% points. Its count includes its share of the bonds, so a formally empty shell has one too.", "Energies are from the Fermi level, and states are counted down to −17 eV. A shell may have gaps between its marks, so its centre is a mean and needn't be a level. Weight in a distant band can pull a mark far out, and the centre too.", "Densities of states are of both spins, and are converged to about 5%, except beside narrow peaks and in dips. Those at the Fermi level are averaged over about 0.1 eV, so beside a steep edge they take in its tail.", "The rest of the states lies in shells that aren't named, such as most elements' outer s, or in no orbital, as between the atoms. Most metals' empty p shells aren't projected on, so their neighbours' counts and shares take in part of that weight.", "The d shell of Sc is wide enough to take in part of the neighbours' states, so its weight in the filled states and at the Fermi level can be too high."], "caution": "The crystal's structure or ground state is in some doubt; see the notes after the results.", "structure": {"cell": {"a": 5.672, "c": 4.688}, "sites": [["Sc", "1a", 0, 0, 0], ["Ti", "1d", "1/3", "2/3", 0.5], ["Al", "3j", 0.5003, 0.4997, 0], ["Al", "3k", 0.826, 0.174, 0.5]], "relaxed_in": "r²SCAN", "starting_structure": "a calculated one from the Open Quantum Materials Database"}, "values": {"filled_shells": {"Sc 3d": {"electrons_per_atom": 2.2, "centre_eV": -2.28, "lower_mark_eV": -5.5, "upper_mark_eV": -0.5}, "Ti 3d": {"electrons_per_atom": 3.1, "centre_eV": -1.77, "lower_mark_eV": -4.7, "upper_mark_eV": -0.2}, "Al 3p": {"electrons_per_atom": 2.2, "centre_eV": -3.93, "lower_mark_eV": -8.0, "upper_mark_eV": -1.1}}, "states_at_the_fermi_level_per_eV_per_atom": 0.37, "mean_states_per_eV_per_atom_in_ranges_from_the_fermi_level": {"−1.5 to 0 eV": 0.4, "−0.3 to 0 eV": 0.4, "0 to 0.3 eV": 0.43, "0 to 1.5 eV": 0.63}, "shares_at_the_fermi_level_percent": {"Ti 3d": 38, "Al 3p": 33, "Sc 3d": 12, "the rest": 17}, "states_at_the_fermi_level_per_eV_per_atom_of_its_element": {"Sc 3d": 0.37, "Ti 3d": 1.11, "Al 3p": 0.16}}, "ground_state": {"method": "r²SCAN", "program": "our DFT code", "energy_above_hull_meV_per_atom": 80, "magnetic_order": "none"}, "notes_on_the_results": {"notes": ["Within 1.5 eV of the Fermi level the density of states, per eV and atom and averaged over about 0.1 eV, is highest (0.94) at +1.25 eV. Within 1.5 eV of the Fermi level it is lowest (0.29) at −1.05 eV.", "The remaining notes are on the crystal's structure and ground state.", "Another structure of this formula, one from Alexandria in space group P4/mmm, lies 64 meV per atom below the crystal."]}, "run_times": {"this_property": ["Our DFT code, r²SCAN single point with density of states (8 atoms, 392 k-points, 14×14×14 k-mesh for the density of states): 49 s on 4 vCPUs (Intel Xeon)."]}}